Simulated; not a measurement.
{"formula": "AgZn3Al4", "space_group": "C2/m", "property": "optical response and colour of a metal", "method": {"name": "r²SCAN", "program": "dft", "known_error": "In our tests on 21 metals, its reflectance near 633 nm missed the measured one by 4 percentage points in the median, but by 19 to 28 in copper, TiN and AuAl₂, and in an earlier test by 38 in VN."}, "notes": ["The spectrum is that of independent particles, without local fields or spin–orbit coupling. The free electrons' damping isn't calculated, but taken as 0.1 eV. The transitions between bands are smeared by 0.1 eV, and their lifetimes, which would smooth peaks and dips, are left out.", "A reflectance is a flat surface's at normal incidence, and the colour is that of its mirror reflection in daylight. They and ε are means over polarisations. The film is free-standing and has that mean ε, and the sunlight is AM1.5G. The sphere is far smaller than the wavelength, and a value for a range is a mean over photon energy.", "The lowest plasmon is taken as the first energy at which ε₁ rises through zero with an ε₂ under 2, or under 5 if that zero is sharp. The strongest peak of energy loss can lie far higher. Over 8 eV ε₁ often grazes zero, so the plasmon can be many eV wide, and another zero could have counted. Its energy hasn't been tested against measurement."], "values": {"unscreened_plasma_energy_of_free_electrons_eV": 8.45, "least_unscreened_plasma_energy_over_polarisations_eV": 7.72, "polarisation_of_plasmon_and_onset": "in the direction in which the crystal conducts best", "lowest_plasmon_eV": 13.88, "interband_onset_eV": null, "reflectance_percent": {"450 nm": 86, "550 nm": 85, "633 nm": 84, "650 nm": 84}, "permittivity_at_633_nm": {"ε1": -41, "ε2": 30}, "interband_ε2": {"0.5 eV": 169, "0.75 eV": 96, "1 eV": 75, "1.25 eV": 64, "1.5 eV": 47, "2 eV": 28, "3 eV": 9.0, "5 eV": 1.7}, "plasmonic_quality_−ε1/ε2_at_633_nm": 1.4, "colour_CIELAB": {"L*": 94, "a*": 0, "b*": -1, "C*": 1}, "sunlight_absorbed_by_an_opaque_piece_percent": 14, "daylight_through_a_10_nm_film_percent": 9, "width_of_hyperbolic_range_eV": 0.0, "absorption_of_a_small_sphere_in_water_um2_per_um3": {"400 to 700 nm": 4.3, "700 to 1350 nm": 1.3}, "mean_interband_ε2_from_800_to_2500_nm": 82}, "structure": {"cell": {"a": 19.309, "b": 2.826, "c": 4.729, "beta": 105.41}, "sites": [["Ag", "2a", 0, 0, 0], ["Zn", "2d", 0, 0.5, 0.5], ["Zn", "4i", 0.3748, 0, 0.0465], ["Al", "4i", 0.1243, 0, 0.4594], ["Al", "4i", 0.2481, 0, 0.2485]], "relaxed_in": "r²SCAN", "starting_structure": "a calculated one from the Alexandria database"}, "ground_state": {"method": "r²SCAN", "program": "dft", "energy_above_hull_meV_per_atom": 56, "magnetic_order": "none"}, "notes_on_the_results": {"notes": ["The free electrons' plasma energy is 8.45 eV (9.2 nearly perpendicular to the bc plane, 8.4 along b and 7.7 at 7° from c). The plasmon is given for light polarised in the direction in which the crystal conducts best. With the transitions between bands, the lowest plasmon lies at 13.88 eV, where that polarisation's ε₁ rises through zero and ε₂, with the free electrons' part, is 0.54.", "For light polarised in the direction in which the crystal conducts best, the ε₂ of the transitions between bands is already over 1 at 0.3 eV, the lowest energy that is looked at, so no onset is given. A clear window, in which it stays under 1 just above the plasmon, is looked for only where the plasmon lies under 5 eV.", "At 633 nm, depending on the polarisation, the reflectance runs from 81 to 87%, a contrast of 6 points.", "The absorption of a small sphere of it in water has no strong, clear peak between 0.5 and 5 eV, but rises to 57 μm² per μm³ by 5 eV. The sphere's plasmon needs ε₁ near −3.5 and a small ε₂."]}, "run_times": {"this_property": ["r²SCAN single point with independent-particle optics (8 atoms, 512 k-points, 75 bands, k·p interpolation between the k-points): 2.5 min on 4 vCPUs (AMD EPYC)."]}}